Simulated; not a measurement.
{"formula": "NbW4Ir5", "space_group": "P4/mmm", "property": "plasma frequency and Fermi velocity", "method": {"name": "r²SCAN", "program": "The DFT code and BoltzTraP2 26.3.1", "known_error": "In our tests on 28 metals, its plasma frequencies missed the measured ones by 13% in the median and were mostly too high, most of all in the magnets Fe and FeSn, at 1.7 and 2.6 times the measured."}, "notes": ["BoltzTraP2 interpolated the bands from 2304 irreducible k-points. The sums over the Fermi surface are at 300 K, without spin–orbit coupling. The plasma frequency is Drude's, unscreened. All electrons are taken to have one mean free path λ, which isn't calculated. Correlations that make electrons heavier are left out."], "structure": {"cell": {"a": 2.776, "c": 19.559}, "sites": [["Nb", "1a", 0, 0, 0], ["W", "2g", 0, 0, 0.2009], ["W", "2g", 0, 0, 0.4004], ["Ir", "1d", 0.5, 0.5, 0.5], ["Ir", "2h", 0.5, 0.5, 0.1049], ["Ir", "2h", 0.5, 0.5, 0.3019]], "relaxed_in": "r²SCAN", "starting_structure": "a calculated one from the Alexandria database"}, "values": {"plasma_frequency_eV": 6.95, "rms_fermi_velocity_1e5_m_per_s": 7.54, "resistivity_times_mean_free_path_1e-16_ohm_m2": 8.04, "lowest_plasma_frequency_eV": 5.36, "highest_plasma_frequency_eV": 7.62, "resistivity_times_mean_free_path_along_best_axis_1e-16_ohm_m2": 6.58, "resistivity_times_mean_free_path_along_worst_axis_1e-16_ohm_m2": 14.5}, "ground_state": {"method": "r²SCAN", "program": "dft", "energy_above_hull_meV_per_atom": 43, "magnetic_order": "none"}, "notes_on_the_results": {"notes": ["The plasma frequency is 7.62 eV in the ab plane and 5.36 along c, with a root mean square of 6.95. On their own k-mesh, these sums have 0.49 states per eV and atom at the Fermi level.", "The resistivity times λ is 6.58 × 10⁻¹⁶ Ω m² in the ab plane and 14.5 along c, with a harmonic mean of 8.04."]}, "run_times": {"this_property": ["r²SCAN single point with band energies (10 atoms, 288 k-points, bands at 77 k-points): 16 s on 4 vCPUs (Intel Xeon).", "r²SCAN single point with band energies, 10 runs (10 atoms, 288 k-points): from 7 s (bands at 161 k-points) to 22 s (bands at 918 k-points) on 16 vCPUs (AMD EPYC), summing to 2.5 min.", "BoltzTraP2, band interpolation and Boltzmann transport, 5 runs (10 atoms, 15 bands): from 15 s (77 irreducible k-points) to 58 s (2,304 irreducible k-points) on 4 vCPUs (Intel Xeon), summing to 2.3 min.", "Together these used 50 vCPU-minutes."]}}